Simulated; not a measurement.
{"formula": "Y3Al3Cr2O12", "space_group": "Ia-3d", "property": "a calculation that gave no result", "of": {"calculation": "magnetocrystalline anisotropy", "settings": {"functional": "r2SCAN", "self-consistent": false}}, "method": {"name": "magnetocrystalline anisotropy, for the crystal as relaxed in r²SCAN+U (U = 1 eV on Cr)", "program": "dft"}, "notes": ["The remaining notes are on the crystal's structure and ground state.", "In our tests on oxides, the gap in r²SCAN with a U missed measured ones by 0.5 eV on average, and was about as often too wide as too narrow.", "r²SCAN+U can choose the wrong magnetic order, or give one to a crystal that really has none."], "caution": "The crystal's structure or ground state is in some doubt; see the notes after the results.", "structure": {"cell": {"a": 12.14}, "sites": [["Y", "24c", 0.125, 0, 0.25], ["Al", "24d", 0.375, 0, 0.25], ["Cr", "16a", 0, 0, 0], ["O", "96h", 0.031, 0.0539, 0.6527]], "relaxed_in": "r²SCAN+U (U = 1 eV on Cr)", "starting_structure": "a calculated one from the Materials Project"}, "ground_state": {"method": "r²SCAN+U", "program": "dft", "energy_above_hull_meV_per_atom": 0, "magnetic_order": "ferromagnetic", "kind_of_order_is_decided_in_this_method": false}, "notes_on_the_results": {"notes": ["No orbital moments are given, since the spins' response to spin–orbit coupling comes out unstable. By its cubic symmetry the crystal has no anisotropy of second order. An unstable response may be the method's fault, or the calculated collinear order may be no minimum.", "The remaining notes are on the crystal's structure and ground state.", "The magnetic order is undecided, since the lowest states are too close to rank with confidence.", "The gap depends on the order: in r²SCAN+U and on the same k-points, another state, with opposed spins and no net moment, has a gap that is 0.30 eV wider."]}, "run_times": {"this_calculation": ["r²SCAN single point with force-theorem magnetic anisotropy, stopped by an error, 3 runs (80 atoms, 3×3×3 k-mesh, spin-polarised): 2.4 to 5.1 min each on 16 vCPUs (Intel Xeon), summing to 12 min."]}}